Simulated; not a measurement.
{"formula": "CaNi2Cu3", "space_group": "P6/mmm", "property": "orbital make-up of the electronic states", "method": {"name": "r²SCAN, with Löwdin's projections of the states", "program": "our DFT code", "known_error": "In our tests on 61 crystals, our DFT code and VASP agreed within 0.05 eV on a centre and 1 point on a share nine times in ten, but another choice of orbitals often changes a share by 10 to 60% of itself, and typically moves a centre by 0.1 eV, or by 0.3 for an early metal's d and 0.7 for a metal's p."}, "notes": ["Our DFT code projects the states on free atoms' orbitals, made orthogonal by Löwdin's method, and our own script averages over energy, so counts and shares are approximate.", "A shell's centre is the mean energy of the middle 80% of its filled states, over all its element's atoms, and its marks are the means around their 10% and 90% points. Its count includes its share of the bonds, so a formally empty shell has one too.", "Energies are from the Fermi level, and states are counted down to −12 eV. A shell may have gaps between its marks, so its centre is a mean and needn't be a level. Weight in a distant band can pull a mark far out, and the centre too.", "Densities of states are of both spins, and are converged to about 5%, except beside narrow peaks and in dips. Those at the Fermi level are averaged over about 0.1 eV, so beside a steep edge they take in its tail.", "The rest of the states lies in shells that aren't named, such as most elements' outer s, or in no orbital, as between the atoms. Most metals' empty p shells aren't projected on, so their neighbours' counts and shares take in part of that weight.", "The empty d shell of Ca is projected on for the shares, and not for the counts.", "The d shell of Ca is wide enough to take in part of the neighbours' states, so its weight at the Fermi level can be too high."], "values": {"filled_shells": {"Ni 3d": {"electrons_per_atom": 9.1, "centre_eV": -1.23, "lower_mark_eV": -3.1, "upper_mark_eV": -0.4}, "Cu 3d": {"electrons_per_atom": 9.8, "centre_eV": -3.02, "lower_mark_eV": -4.0, "upper_mark_eV": -1.6}}, "states_at_the_fermi_level_per_eV_per_atom": 0.45, "mean_states_per_eV_per_atom_in_ranges_from_the_fermi_level": {"−1.5 to 0 eV": 1.79, "−0.3 to 0 eV": 0.87, "0 to 0.3 eV": 0.36, "0 to 1.5 eV": 0.37}, "shares_at_the_fermi_level_percent": {"Ni 3d": 48, "Cu 3d": 12, "Ca 3d": 7, "the rest": 33}, "states_at_the_fermi_level_per_eV_per_atom_of_its_element": {"Ca 3d": 0.19, "Ni 3d": 0.64, "Cu 3d": 0.11}}, "structure": {"cell": {"a": 4.955, "c": 3.959}, "sites": [["Ca", "1a", 0, 0, 0], ["Ni", "2c", "1/3", "2/3", 0], ["Cu", "3g", 0.5, 0, 0.5]], "relaxed_in": "r²SCAN", "starting_structure": "a calculated one from the Open Quantum Materials Database"}, "ground_state": {"method": "r²SCAN", "program": "our DFT code", "energy_above_hull_meV_per_atom": 24, "magnetic_order": "none"}, "notes_on_the_results": {"notes": ["Within 1.5 eV of the Fermi level the density of states, per eV and atom and averaged over about 0.1 eV, is highest (3.12) at −0.80 eV. It stays above half of that from −1.23 to −0.53 eV. Within 1.5 eV of the Fermi level it is lowest (0.30) at +0.35 eV."]}, "run_times": {"this_property": ["Our DFT code, r²SCAN single point with density of states, 2 runs (6 atoms, 576 k-points, 3,825-point k-mesh for the density of states): 16 to 23 s each on 4 vCPUs (AMD EPYC).", "Of these, the runs added for the analysis of the shells (methods run: r²SCAN) used 92 vCPU-seconds.", "Of these, the runs added for the analysis of the Fermi level (methods run: r²SCAN) used 64 vCPU-seconds.", "A calculation may also rest on runs that weren't added for it."]}}